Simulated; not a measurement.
{"formula": "Pd2CuZn3", "space_group": "P-3m1", "property": "Bader charges", "method": {"name": "r²SCAN, with Bader's analysis of the density", "program": "our DFT code", "known_error": "In our tests on over 100 crystals, our DFT code's and VASP's mean charges of an element differed by 0.01 e in the median, and by about 0.3 e at most, in perchlorates, where our DFT code's match a calculation with all the electrons."}, "notes": ["Sites are numbered by element in the order of the structure's list, and are given only where an element's atoms differ by 0.05 e or more.", "A Bader charge is not an oxidation state: in a salt it's usually smaller, and in an alloy it also counts how the atoms share the space.", "Our own script averages the atoms' charges, and gives any maximum of the density on a bond between two like atoms of a non-metal or metalloid to those atoms.", "Electrons between the atoms, as in an electride, count as an atom's unless the density has a maximum there."], "caution": "The crystal's structure or ground state is in some doubt; see the notes after the results.", "structure": {"cell": {"a": 4.243, "c": 10.405}, "sites": [["Pd", "1a", 0, 0, 0], ["Pd", "1b", 0, 0, 0.5], ["Pd", "2d", "1/3", "2/3", 0.17], ["Cu", "2d", "1/3", "2/3", 0.6669], ["Zn", "2c", 0, 0, 0.2533], ["Zn", "2d", "1/3", "2/3", 0.4184], ["Zn", "2d", "1/3", "2/3", 0.9141]], "relaxed_in": "r²SCAN", "starting_structure": "a calculated one from the Alexandria database"}, "values": {"mean_charges_e": {"Pd": -0.57, "Cu": -0.04, "Zn": 0.39}, "charges_of_unlike_sites_e": {"Pd1": -0.48, "Pd2": -0.65, "Pd3": -0.57, "Zn1": 0.38, "Zn2": 0.34, "Zn3": 0.44}, "mean_basin_volumes_Å3": {"Pd": 16.9, "Cu": 12.7, "Zn": 11.5}}, "ground_state": {"method": "r²SCAN", "program": "our DFT code", "energy_above_hull_meV_per_atom": 23, "magnetic_order": "none"}, "notes_on_the_results": {"notes": ["The remaining notes are on the crystal's structure and ground state.", "Another structure of this formula, one from Alexandria in space group P4/mmm, lies 8 meV per atom below the crystal."]}, "run_times": {"this_property": ["Our DFT code, r²SCAN single point with Bader charges (12 atoms, 576 k-points): 52 s on 4 vCPUs (Intel Xeon)."]}}